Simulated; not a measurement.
{"layers_of": "N", "formula": "N", "series": "Only the coverage changes.", "face": "NiSi₂(111)", "about": "Part of a network of reactions for the thermal atomic layer deposition of NiSi2 on itself. The slab was cut from the crystal at rev-vdW-DF2's lattice (a = 5.437 Å), and is 10.9 Å thick, with its lowest 50% of atoms held and Si outermost. In rev-vdW-DF2 it had the lowest surface energy of 18 endings of 9 low-index faces that aren't polar, each in its smallest cell, at chemical potentials midway between those of the film's equilibria with its two neighbouring solids. In rev-vdW-DF2's tests of this slab with Cl, CO and an adatom, a finer k-mesh than the energies' moved an energy of adsorption by up to 0.02 eV (2.5%), a wider cell (where the site was the same) by 0.009 eV (1.1%), and more held layers by 0.01 eV (1.2%), where the percentages are of those energies' mean size.", "method": "Plane-wave PAW DFT in our DFT code. rev-vdW-DF2 made the structures and vibrations, from starts that learned potentials proposed, and r²SCAN+rVV10, optB88-vdW and RPBE are single points on those structures. optB88-vdW is close kin to rev-vdW-DF2, so their agreement shows little. RPBE has no dispersion, so it binds large fragments too weakly, to the slab and to each other. A star marks what is adsorbed. Energies are electronic, with no zero-point energy unless they say so. PET-MAD ran with D3 dispersion. The slab is Ni36Si72, with its lowest 54 atoms held, in a cell of 1.15 nm² by 25 Å, with a dipole correction. Its k-mesh is 2×2 shifted for structures and 3×3 shifted for energies, which are extrapolated from a Gaussian smearing of 0.2 eV. Each energy had a search for lower electronic states. rev-vdW-DF2's also tested for a magnet, and the other methods have spin only where it found one. Each layer is the lowest that was found with every copy whole and touching the slab, and with no atom of the slab over about 1.8 Å from its site. It has to repeat with the cell, so an order that doesn't fit is missed. Copies may not come within bonding distance, of about 1.25 single bonds, except by metal, Si or B atoms, or as bare P. Nothing here tests a layer against breaking up, or against a compound of the film.", "known_errors": ["Against 9 binding energies of H, O and small molecules on Ru, Rh and Ir, derived from measurements, the mean absolute error was 0.33 eV (29% of the mean size) in rev-vdW-DF2, 0.49 (43%) in r²SCAN+rVV10, 0.33 (29%) in optB88-vdW and 0.29 (25%) in RPBE. In rev-vdW-DF2, all of them were too strong. RPBE's error is mostly that of NH₃ and two alkanes, which it binds too weakly or not at all. In rev-vdW-DF2, 7 differences between them of over 0.2 eV (0.61 on average) were 25% off, and 100% had the right sign. So rev-vdW-DF2 missed our pass mark (0.2 eV and 25%, with differences under 50% off and 85% right in sign). Trends between faces are barely tested. No measured case had a halogen, a precursor or a large ligand, or was on Mo or a compound.", "Against the 7 densest layers seen in vacuum on Ru and Rh, the mean absolute error was 0.10 of a layer (17% of the mean size) in rev-vdW-DF2, 0.14 (23%) in r²SCAN+rVV10, 0.10 (17%) in optB88-vdW and 0.08 (14%) in RPBE. Ours end where one more molecule binds by under 30 kT, partly at assumed temperatures, and Cl's and Br's were 56% and 31% too dense in rev-vdW-DF2, though slow sticking may limit the measured ones. Against 2 measured falls of binding with coverage on Ru, the mean absolute error was 0.18 eV (41% of the mean size) in rev-vdW-DF2, 0.15 (34%) in r²SCAN+rVV10, 0.18 (40%) in optB88-vdW and 0.07 (16%) in RPBE. So rev-vdW-DF2 met our pass mark (20% in the layers, and 0.2 eV and 50% in the falls). No measured case was of a large ligand, or on Mo or a compound.", "For 42 random fragments and faces, a search twice as long from another seed differed by 0.010 eV a copy on average over 216 counts (4% of their mean change with coverage), and 0.24 at worst, where no atom of the slab had moved by over 0.8 Å. Where one had, it was 0.037 eV a copy on average over 69 counts (11% of their mean change with coverage), and 0.23 at worst.", "In 54 random cases with no spin in the narrower cells, VASP's r²SCAN+rVV10 gave the changes in a copy's mean energy with coverage within 0.011 eV of this program's on average (2.4% of their mean size), and 0.05 eV at worst."], "search": "At each count the learned potential PET-MAD began 64 to 96 relaxations, of ordered and random arrangements and of changes to the lowest. Another learned potential also ranked the lowest, with short anneals. DFT relaxed up to 3 of each count, and a lower one may exist.", "reaction": "½ N2(g) → N*", "how_to_read": "A further copy's energy is the mean for those added since the row before. Structures have z from the clean slab's highest atom. Only the last listed copy vibrates, with everything else still, and it needn't be a typical one.", "clean_face_in_rev-vdW-DF2": {"sides_Å": [[11.53, 0.0], [-5.77, 9.99]], "repeats_of_its_smallest_cell": 9, "work_function_eV": 4.74, "highest_atoms_Å": "Si 0.06 2.19 -1.44; Si -1.87 5.52 -1.44; Si -3.79 8.85 -1.44; Si 3.90 2.19 -1.44; Si 1.98 5.52 -1.44; Si 0.06 8.85 -1.44; Si 7.75 2.19 -1.44; Si 5.82 5.52 -1.44; Si 3.90 8.85 -1.44; Ni 1.98 1.08 -0.72; Ni 0.06 4.41 -0.73; Ni -1.87 7.74 -0.72; Ni 5.82 1.08 -0.72; Ni 3.90 4.41 -0.72; Ni 1.98 7.74 -0.72; Ni 9.67 1.08 -0.72; Ni 7.75 4.41 -0.72; Ni 5.82 7.74 -0.72; Si 5.82 9.96 0.00; Si 9.67 3.30 0.00; Si 7.75 6.63 0.00; Si -1.87 9.96 0.00; Si 1.98 3.30 0.00; Si 0.06 6.63 0.00; Si 1.98 9.96 0.00; Si 5.82 3.30 0.00; Si 3.90 6.63 0.00"}, "layers": [{"copies": 1, "per_nm²": 0.9, "each_further_copy_eV": {"rev-vdW-DF2": 0.54, "r²SCAN+rVV10": 0.76, "optB88-vdW": 0.42, "RPBE": 0.87, "range": "0.45 eV, 69% of their mean size (0.34 eV without RPBE)", "signs": "agree"}, "in_rev-vdW-DF2": {"copies_by_their_bonds": {"N to 1 Ni and 2 Si": 1}, "bonds_to_the_slab_Å": {"N–Ni": "2.09", "N–Si": "1.76 to 1.77"}, "mean_bader_charge_e": -1.83, "work_function_eV": 4.94, "largest_move_of_a_slab_atom_Å": 0.52, "the_last_copy's_wavenumbers_cm-1": "292 467 625", "structure_Å": "N 10.25 1.45 1.02"}}, {"copies": 4, "per_nm²": 3.5, "mean_of_all_copies_eV": {"rev-vdW-DF2": 0.12, "r²SCAN+rVV10": 0.18, "optB88-vdW": -0.01, "RPBE": 0.51}, "in_rev-vdW-DF2": {"copies_by_their_bonds": {"N to 1 Ni and 2 Si": 4}, "bonds_to_the_slab_Å": {"N–Ni": "2.03 to 2.13", "N–Si": "1.70 to 1.74"}, "to_the_nearest_other_copy_Å": "2.92 to 3.03", "mean_bader_charge_e": -1.97, "work_function_eV": 5.12, "largest_move_of_a_slab_atom_Å": 1.39, "the_last_copy's_wavenumbers_cm-1": "288 413 836", "structure_Å": "N -2.84 9.92 0.71; N 5.93 0.21 1.12; N -1.14 7.59 1.13; N 8.95 0.25 1.14"}}, {"copies": 6, "per_nm²": 5.2, "mean_of_all_copies_eV": {"rev-vdW-DF2": 0.17, "r²SCAN+rVV10": 0.26, "optB88-vdW": 0.05, "RPBE": 0.55}, "in_rev-vdW-DF2": {"copies_by_their_bonds": {"N to 1 Ni and 2 Si": 6}, "bonds_to_the_slab_Å": {"N–Ni": "2.03 to 2.15", "N–Si": "1.70 to 1.75"}, "to_the_nearest_other_copy_Å": "2.89 to 3.50", "mean_bader_charge_e": -1.95, "work_function_eV": 5.25, "largest_move_of_a_slab_atom_Å": 1.4, "the_last_copy's_wavenumbers_cm-1": "281 478 752", "structure_Å": "N -2.85 9.92 0.81; N 5.95 0.20 1.17; N -1.17 7.59 1.12; N 8.97 0.21 1.15; N 3.28 4.83 0.99; N 6.75 4.35 1.10"}}, {"copies": 9, "per_nm²": 7.8, "mean_of_all_copies_eV": {"rev-vdW-DF2": -0.2, "r²SCAN+rVV10": -0.16, "optB88-vdW": -0.3, "RPBE": 0.24}, "in_rev-vdW-DF2": {"copies_by_their_bonds": {"N to 1 Ni and 2 Si": 5, "N to 1 Ni and 3 Si": 3, "N to 3 Si": 1}, "bonds_to_the_slab_Å": {"N–Ni": "2.04 to 2.24", "N–Si": "1.68 to 1.91"}, "to_the_nearest_other_copy_Å": "2.86 to 2.94", "copies_under_a_slab_atom": 1, "mean_bader_charge_e": -2.07, "work_function_eV": 4.89, "largest_move_of_a_slab_atom_Å": 1.21, "the_last_copy_is_bonded": "N to 1 Ni and 3 Si", "the_last_copy's_wavenumbers_cm-1": "418 529 608", "structure_Å": "N 1.07 5.81 0.04; N 0.86 1.00 1.10; N 5.06 8.50 1.11; N 3.90 6.13 -0.28; N 9.38 1.08 1.22; N -0.67 8.15 0.97; N 2.19 8.33 1.17; N 7.72 3.39 0.98; N 6.25 0.89 1.19"}}, {"copies": 11, "per_nm²": 9.5, "mean_of_all_copies_eV": {"rev-vdW-DF2": -0.23, "r²SCAN+rVV10": -0.24, "optB88-vdW": -0.33, "RPBE": 0.18}, "in_rev-vdW-DF2": {"copies_by_their_bonds": {"N to 1 Ni and 2 Si": 8, "N to 1 Ni and 3 Si": 3}, "bonds_to_the_slab_Å": {"N–Ni": "1.98 to 2.28", "N–Si": "1.66 to 1.96"}, "to_the_nearest_other_copy_Å": "2.73 to 3.00", "copies_under_a_slab_atom": 2, "mean_bader_charge_e": -2.06, "work_function_eV": 4.91, "largest_move_of_a_slab_atom_Å": 1.71, "the_last_copy_is_bonded": "N to 1 Ni and 2 Si", "the_last_copy's_wavenumbers_cm-1": "350 548 857", "structure_Å": "N 9.39 1.27 1.39; N 6.52 1.70 1.24; N 3.44 6.28 0.11; N 0.79 0.98 1.34; N 4.86 8.58 1.19; N 0.72 6.37 -0.04; N 1.91 8.76 1.19; N -1.13 8.47 1.06; N 2.49 2.95 0.36; N 8.21 4.10 1.13; N -0.36 3.65 1.20"}}], "denser_layers": "With 12 copies PET-MAD's relaxations left no such layer: one of the slab's atoms left its site (29 starts); two copies came within bonding distance (3 starts). DFT didn't try that count. So the last row is where the search ended, and a real layer may saturate before or after it.", "unevenness": "In rev-vdW-DF2 these counts lie above patches of a thinner and a denser layer: 4 (1.39 eV a cell), 6 (2.43 eV a cell), 9 (0.32 eV a cell). Either the copies gather into islands, or the denser layer rebuilds the face, or the cell or the search missed a lower arrangement.", "lower_structures": ["In rev-vdW-DF2, with 6 in the cell, a start in which one of the slab's atoms left its site ended 1.61 eV a cell lower, so that layer is at best metastable."], "doubts": ["Some of these results are doubtful; see the notes after them."], "notes_on_the_results": {"doubts": ["With 4, 6, 9, 11 in the cell, atoms of the slab move by up to 1.7 Å, which the listed structures don't show. So those energies include a lifting of atoms or a rebuilding of the face, which wasn't searched for itself. They can lie several eV a cell above the lowest, so no further copy's energy is listed between such a row and the next."]}, "run_times": ["a search for a fragment's layers with the learned potential PET-MAD (121 atoms): 2,478 s on 16 vCPUs (AMD EPYC).", "anneals by molecular dynamics, and relaxations with a learned potential, and not DFT, 5 runs (109 to 119 atoms): 111 to 125 s each on one shared H100.", "relaxations with a learned potential, and not DFT, 5 runs (109 to 119 atoms): 1 to 2 s each on one shared H100.", "rev-vdW-DF2 relaxation of a slab in our DFT code, 16 runs (108 to 119 atoms): 33 to 249 s each on 16 vCPUs (AMD EPYC, Intel Xeon).", "rev-vdW-DF2 single point on a slab in our DFT code, with a search for lower electronic states, 7 runs (108 to 119 atoms): 17 to 527 s each on 16 vCPUs (AMD EPYC).", "r²SCAN+rVV10 single point on a slab in our DFT code, with a search for lower electronic states, 6 runs (108 to 119 atoms): 141 to 362 s each on 16 vCPUs (AMD EPYC).", "optB88-vdW single point on a slab in our DFT code, with a search for lower electronic states, 6 runs (108 to 119 atoms): 29 to 90 s each on 16 vCPUs (AMD EPYC).", "RPBE single point on a slab in our DFT code, with a search for lower electronic states, 6 runs (108 to 119 atoms): 36 to 68 s each on 16 vCPUs (AMD EPYC).", "rev-vdW-DF2 force constants of an adsorbate by finite differences in our DFT code, 5 runs (109 to 119 atoms): 115 to 166 s each on 16 vCPUs (AMD EPYC)."]}